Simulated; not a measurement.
{"formula": "Sr2CoSi2O7", "space_group": "P-42_1m", "property": "refractive index and optical absorption", "method": {"name": "r²SCAN+U by independent particles, moved to HSE06's gap, without excitons, local fields, phonons or spin–orbit coupling", "program": "dft", "known_error": "We have no test on magnets, and in our tests on 54 other crystals with direct gaps over 1.2 eV, it missed the refractive index measured below the gap by 3% on average."}, "notes": ["In a magnet one shift for all transitions is crude, and those within an ion's own shell, which colour many such crystals, are missing.", "The onsets share the error of HSE06's gap. In our tests on 44 magnetic insulators of 3d metals, HSE06 missed the measured gap, mostly an edge of absorption, by 0.7 eV on average, and was usually too wide.", "The remaining notes are on the crystal's structure and ground state.", "In our tests on oxides, the gap in r²SCAN with a U missed measured ones by 0.5 eV on average, and was about as often too wide as too narrow.", "r²SCAN+U can choose the wrong magnetic order, or give one to a crystal that really has none."], "structure": {"cell": {"a": 8.036, "c": 5.165}, "sites": [["Sr", "4e", 0.1658, 0.6658, 0.4934], ["Co", "2a", 0, 0, 0], ["Si", "4e", 0.3618, 0.8618, 0.0548], ["O", "2c", 0, 0.5, 0.8381], ["O", "4e", 0.3602, 0.8602, 0.7449], ["O", "8f", 0.0795, 0.1917, 0.7991]], "relaxed_in": "r²SCAN+U (U = 2.3 eV on Co)", "starting_structure": "a calculated one from the Materials Project"}, "values": {"refractive_index_at_long_wavelengths": 1.68, "electronic_permittivity": 2.82, "refractive_index_at_589_nm": 1.7, "refractive_index_at_589_nm_by_polarisation": {"across c": 1.7, "along c": 1.69}, "birefringence_at_long_wavelengths": 0.001, "birefringence_at_589_nm": 0.003, "abbe_number": 55, "onset_of_direct_absorption_at_1_per_μm_eV": 4.95, "onset_above_band_gap_eV": 0.43, "onset_of_direct_absorption_at_10_per_μm_eV": 6.79, "direct_absorption_at_589_nm_per_μm": 0, "efficiency_of_an_ideal_solar_cell_0.5_μm_thick_by_direct_absorption_percent": 0.0}, "measured": ["Measured: refractive index 1.6487 (at 589 nm, middle principal value).", "Measured: refractive index 1.6766 (at 589 nm, greatest principal value)."], "ground_state": {"method": "r²SCAN+U", "program": "dft", "energy_above_hull_meV_per_atom": 0, "magnetic_order": "antiferromagnetic"}, "notes_on_the_results": {"notes": ["Every transition is moved up by 0.83 eV, which makes the least direct gap 4.59 eV, as in HSE06. The band gap in HSE06 is 4.52 eV, and without phonons nothing is absorbed between the two.", "The transition across r²SCAN+U's least direct gap, at Γ, is forbidden or nearly so: its Kane energy 2|p|²/m is under 0.01 eV. The first transition at that point whose mean Kane energy is 1 eV or more lies 2.08 eV higher.", "Direct absorption that is under 1 per μm, but can still matter in a thick piece, begins at the least direct gap of 4.59 eV.", "Some polarisation reaches 1 per μm at 4.94 eV, and each has done so by 5.51 eV. But they don't all reach it at once until 5.77 eV. By axis, it is first reached at 4.94 eV across c and 5.51 eV along c.", "Up to 12 eV, the mean ε₂, smoothed, has peaks of 0.19 at 5.0 eV and 3.2 at 10.5 eV."]}, "run_times": {"this_property": ["HSE06 single point (24 atoms, 16 k-points, spin-polarised): 33 s on 16 vCPUs (AMD EPYC).", "r²SCAN+U single point with independent-particle optics, 2 runs (24 atoms, 175 k-points, spin-polarised): 84 s (1 k-point for the optics, 72 empty bands) and 12 min (102 empty bands) on 16 vCPUs (AMD EPYC).", "Together these used 3.6 vCPU-hours."]}}